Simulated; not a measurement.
{"formula": "Y2S3", "space_group": "R-3c", "property": "Bader charges", "method": {"name": "r²SCAN+rVV10, with Bader's analysis of the density", "program": "our DFT code", "known_error": "In our tests on over 100 crystals, our DFT code's and VASP's mean charges of an element differed by 0.01 e in the median, and by about 0.3 e at most, in perchlorates, where our DFT code's match a calculation with all the electrons."}, "notes": ["A Bader charge is not an oxidation state: in a salt it's usually smaller, and in an alloy it also counts how the atoms share the space.", "Our own script averages the atoms' charges, and gives any maximum of the density on a bond between two like atoms of a non-metal or metalloid to those atoms.", "The remaining notes are on the crystal's structure and ground state.", "The gap in r²SCAN+rVV10 is typically 20 to 30% too narrow, by our tests."], "caution": "The crystal's structure or ground state is in some doubt; see the notes after the results.", "structure": {"cell": {"a": 6.875, "c": 18.439}, "sites": [["Y", "12c", 0, 0, 0.1493], ["S", "18e", 0.3013, 0, 0.25]], "relaxed_in": "r²SCAN+rVV10", "starting_structure": "a calculated one from the Alexandria database"}, "values": {"mean_charges_e": {"Y": 2.06, "S": -1.37}, "mean_basin_volumes_Å3": {"Y": 14.7, "S": 32.1}}, "ground_state": {"method": "r²SCAN+rVV10", "program": "our DFT code", "energy_above_hull_meV_per_atom": 31, "magnetic_order": "none"}, "notes_on_the_results": {"notes": ["The remaining notes are on the crystal's structure and ground state.", "The crystal lies 31 meV per atom above another structure of this formula, one from the Materials Project in space group Pnma.", "Another structure of this formula, a measured one (COD 4030479) in space group P2_1/m, lies 21 meV per atom below the crystal."]}, "run_times": {"this_property": ["Our DFT code, r²SCAN+rVV10 single point with Bader charges (10 atoms, 196 k-points): 11 s on 4 vCPUs (AMD EPYC)."]}}